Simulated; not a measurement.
{"formula": "Li2Tl2NiF6", "space_group": "R-3m", "property": "magnetic ordering temperature, exchange couplings and magnons", "method": {"name": "r²SCAN+U (U = 2.4 eV on Ni) fit to collinear orders' energies, with a classical Monte Carlo", "program": "The DFT code and UppASD 6.0.2", "known_error": "On oxides and fluorides with a U it was mostly too low, and came within a quarter of the measured ordering temperature for 7 of 9 in our first test but only 1 of 11 in a second, where it gave 0.1 to 2 times the measured one, and it was far too high for a ferromagnetic iodide."}, "notes": ["These values belong to the calculated collinear order, which may well not be the real one, and another order would have others.", "The couplings are from the energies of collinear orders, with the relaxed crystal held. 6 runs were made, in cells of up to 22 atoms. The k-meshes have 30 to 36 points.", "They are fitted to E = −Σ J e·e over pairs of unit vectors, so a positive J favours parallel spins. There are 3 couplings, out to 8.6 Å, which take in those of longer bonds. They have as many terms as there are energies, so nothing tests the fit.", "The magnons are from linear spin-wave theory without anisotropy.", "The Curie–Weiss temperature is much rougher than an ordering temperature, and can have the wrong sign where couplings compete.", "A coupling's neighbours are the number of such pairs that an atom of its first site has, on average.", "With the same couplings, quantum spins S would have mean-field and Curie–Weiss temperatures (S + 1)/S times as large as these classical ones.", "With a U the couplings and magnons may still be too strong. Classical spins order too low, which can hide that in the temperature.", "The values leave out spin–orbit coupling.", "The remaining notes are on the crystal's structure and ground state.", "In our tests on five chlorides and bromides, the gap in r²SCAN with a U was up to 1.5 eV too narrow. We have tested no fluoride, whose gap may be several eV too narrow.", "With spin–orbit coupling a gap in r²SCAN+U is usually too narrow, so it needn't be nearer the real one than the gap without.", "r²SCAN+U can choose the wrong magnetic order, or give one to a crystal that really has none."], "caution": "The crystal's structure or ground state is in some doubt; see the notes after the results.", "values": {"neel_temperature_K": 0.67, "mean_field_temperature_K": 1.1, "curie_weiss_temperature_K": -2.1, "model_keeps_the_order": true, "magnon_bandwidth_meV": 0.42, "fastest_magnon_speed_km_per_s": 0.34, "slowest_magnon_speed_km_per_s": 0.07, "mean_spins_with_what_they_induce_μB": {"Ni": 2.0}, "chief_couplings": [{"pair": "Ni–Ni", "distance_Å": 5.86, "neighbours": 6, "spins": "parallel", "J_meV": -0.02}, {"pair": "Ni–Ni", "distance_Å": 6.3, "neighbours": 6, "spins": "opposed", "J_meV": -0.07}, {"pair": "Ni–Ni", "distance_Å": 8.6, "neighbours": 6, "spins": "opposed", "J_meV": 0.0}]}, "structure": {"cell": {"a": 5.855, "c": 15.947}, "sites": [["Li", "6c", 0, 0, 0.4056], ["Tl", "6c", 0, 0, 0.2151], ["Ni", "3a", 0, 0, 0], ["F", "18h", 0.1581, 0.8419, 0.0772]], "relaxed_in": "r²SCAN+U (U = 2.4 eV on Ni)", "starting_structure": "a calculated one from the Alexandria database"}, "ground_state": {"method": "r²SCAN+U", "program": "dft", "energy_above_hull_meV_per_atom": 75, "magnetic_order": "antiferromagnetic", "kind_of_order_is_decided_in_this_method": false}, "notes_on_the_results": {"notes": ["All of one atom's couplings add up to: Ni +0.30 meV. In such a sum each counts as positive where it favours this order. In the model, parallel spins lie 0.42 meV per spin above this order, with the structure held.", "In the model this order is stable against every small turn, so no spiral, canting or other order lies lower.", "The remaining notes are on the crystal's structure and ground state.", "The magnetic order is undecided, since the lowest states are too close to rank with confidence.", "The gap depends on the order: in r²SCAN+U and on the same k-points, another state, with a net moment of 2.0 μB per formula unit, has a gap that is 0.15 eV narrower."]}, "run_times": {"this_property": ["r²SCAN+U single point, 6 runs (22 atoms, spin-polarised): from 6 s (32 k-points) to 20 s (36 k-points) on 4 vCPUs (AMD EPYC), summing to 62 s.", "UppASD, classical Heisenberg Monte Carlo temperature scan with the model's ground state and spin waves (2 spins and 18 couplings per cell, supercells of some thousands of spins): 14 s on 16 vCPUs (Intel Xeon).", "Together these used 7.9 vCPU-minutes."]}}